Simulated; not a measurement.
{"formula": "IF7", "space_group": "Aea2", "property": "Bader charges", "method": {"name": "r²SCAN+rVV10, with Bader's analysis of the density", "program": "our DFT code", "known_error": "In our tests on over 100 crystals, our DFT code's and VASP's mean charges of an element differed by 0.01 e in the median, and by about 0.3 e at most, in perchlorates, where our DFT code's match a calculation with all the electrons."}, "notes": ["A Bader charge is not an oxidation state: in a salt it's usually smaller, and in an alloy it also counts how the atoms share the space.", "Our own script averages the atoms' charges, and gives any maximum of the density on a bond between two like atoms of a non-metal or metalloid to those atoms.", "The values leave out spin–orbit coupling.", "The remaining notes are on the crystal's structure and ground state.", "In a crystal of molecules, the gap in r²SCAN+rVV10 was typically 35 to 45% narrower than by G₀W₀ in our tests."], "caution": "The crystal's structure or ground state is in some doubt; see the notes after the results.", "structure": {"cell": {"a": 8.797, "b": 8.451, "c": 5.931}, "sites": [["I", "4a", 0, 0, 0], ["F", "4a", 0, 0, 0.3152], ["F", "8b", 0.1005, 0.08, 0.745], ["F", "8b", 0.1675, 0.3736, 0.5114], ["F", "8b", 0.1043, 0.1825, 0.0907]], "relaxed_in": "r²SCAN+rVV10", "starting_structure": "a calculated one from the Materials Project"}, "values": {"mean_charges_e": {"I": 4.09, "F": -0.58}, "mean_basin_volumes_Å3": {"I": 7.4, "F": 14.6}}, "ground_state": {"method": "r²SCAN+rVV10", "program": "our DFT code", "energy_above_hull_meV_per_atom": 0, "magnetic_order": "none"}, "notes_on_the_results": {"notes": ["The remaining notes are on the crystal's structure and ground state.", "The crystal's relaxation moved far from the starting structure."]}, "run_times": {"this_property": ["Our DFT code, r²SCAN+rVV10 single point with Bader charges (16 atoms, 180 k-points): 71 s on 4 vCPUs (Intel Xeon)."]}}